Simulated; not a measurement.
{"fragment": "SiH2", "formula": "SiH2", "face": "Ru(10-15)", "about": "Part of a network of reactions for the thermal atomic layer deposition of Ru on itself. The slab was cut from the crystal at rev-vdW-DF2's lattice (a = 2.711, c = 4.276 Å), and is 7.2 Å thick, with its lowest 50% of atoms held. It has narrow (0001) terraces, between steps of both close-packed sorts. In rev-vdW-DF2's tests of this slab with Cl, CO and an adatom, a finer k-mesh than the energies' moved an energy of adsorption by up to 0.01 eV (0.6%), a wider cell (where the site was the same) by 0.01 eV (0.6%), and more held layers by 0.13 eV (7.0%), where the percentages are of those energies' mean size.", "method": "Plane-wave PAW DFT. rev-vdW-DF2 made the structures and vibrations, from starts that learned potentials proposed, and r²SCAN+rVV10, optB88-vdW and RPBE are single points on those structures. optB88-vdW is close kin to rev-vdW-DF2, so their agreement shows little, and RPBE has no dispersion, so it binds large fragments too weakly. A star marks what is adsorbed. Each fragment is alone in its cell on a clean face, where a film that grows is crowded and rough. Energies are electronic, with no zero-point energy unless they say so. The slab is Ru80, with its lowest 40 atoms held, in a cell of 1.35 nm² by 22.5 Å, with a dipole correction. Its k-mesh is 2×2 shifted for structures and 3×3 for energies, which are extrapolated from a Gaussian smearing of 0.2 eV. Each energy had a search for lower electronic states. rev-vdW-DF2's also tested for a magnet, and the other methods have spin only where it found one. Free molecules and solids were relaxed in rev-vdW-DF2 too, in cells and meshes of their own, and each method has one cutoff for them and the slab. Atoms count as bonded within 1.22 times the sum of their covalent radii plus 0.1 Å, and hollows of different stacking aren't told apart. Wavenumbers are with the slab held still, so by the reduced mass the stretch of a bond to one of its atoms is too low, by up to about half where that atom is much the lighter.", "search": "The learned potential PET-MAD relaxed 32 starts, which were made by docking it at random sites. It then tried 16 changes to the lowest. Another learned potential relaxed 96 more starts. DFT relaxed 4 of the proposed structures.", "known_errors": ["Against 9 binding energies of H, O and small molecules on Ru, Rh and Ir, derived from measurements, the mean absolute error was 0.33 eV (29% of the mean size) in rev-vdW-DF2, 0.49 (43%) in r²SCAN+rVV10, 0.33 (29%) in optB88-vdW and 0.29 (25%) in RPBE. In rev-vdW-DF2, all of them were too strong. RPBE's error is mostly that of NH₃ and two alkanes, which it binds too weakly or not at all. In rev-vdW-DF2, 7 differences between them of over 0.2 eV (0.61 on average) were 25% off, and 100% had the right sign. So rev-vdW-DF2 missed our pass mark (0.2 eV and 25%, with differences under 50% off and 85% right in sign). Trends between faces are barely tested. No measured case had a halogen, a precursor or a large ligand, or was on Mo or a compound.", "A random 75 early fragments were searched again, about three times as hard and from another seed. In rev-vdW-DF2 that found a state over 0.1 eV lower (3% of a mean formation energy) in 6 of them, by at most 0.8 eV. The larger ones among them had had about 50 to 65 starts on PET-MAD, where later ones have 112."], "first_starts_that_became_something_else_on_PET-MAD": {"2 H* + Si*": 8, "SiH* + H*": 5}, "formation_energy_eV": {"reaction": "SiH4(g) → SiH2* + H2(g)", "rev-vdW-DF2": -2.24, "r²SCAN+rVV10": -2.44, "optB88-vdW": -1.99, "RPBE": -1.61, "range": "0.83 eV, 40% of their mean size (0.45 eV without RPBE)", "signs": "agree"}, "in_rev-vdW-DF2": {"bonded": "Si to 5 Ru; H to 1 Ru (×2)", "bonds_to_the_slab_Å": {"Si1–Ru(s)": [2.36, 2.54, 2.55, 2.63, 2.64], "H2–Ru(s)": [1.76], "H3–Ru(s)": [1.75]}, "own_bonds_Å": {"Si1–H2": 1.76, "Si1–H3": 1.76}, "bader_charge_e": 0.09, "bader_charges_e": {"Si1": 0.85, "H2": -0.38, "H3": -0.38}, "work_function_eV": {"clean": 4.87, "with_it": 4.87}, "d_band_centre_of_the_bonded_atoms_when_clean_eV": -1.49, "largest_move_of_a_slab_atom_Å": 0.11, "wavenumbers_cm-1": "117 227 300 412 506 732 753 1408 1419", "poses_and_their_eV_above_it_on_the_structures_mesh": [["Si to 5 Ru; H to 1 Ru (×2)", 0.0], ["Si to 5 Ru; H to 1 Ru", 0.07], ["Si to 5 Ru; H to 1 Ru (×2)", 0.09]], "structure_Å": "Si1 0.00 0.00 0.59; H2 -1.02 -1.40 0.87; H3 -1.32 1.14 0.87; Ru(s) 0.67 0.07 -1.68; Ru(s) -1.75 1.19 -0.83; Ru(s) -1.45 -1.55 -0.83; Ru(s) 2.02 1.58 0.04; Ru(s) 2.32 -1.13 0.04"}, "doubts": ["Some of these results are doubtful; see the notes after them."], "notes_on_the_results": {"doubts": ["In DFT 1 of its 4 starts didn't stay whole, and the lowest of those became SiH* + H*, so this minimum may be a high and short-lived one, whose energy is no guide to how strongly the face binds it."]}, "run_times": ["a search for a fragment's poses with the learned potential PET-MAD (83 atoms): 167 s on 16 vCPUs (Intel Xeon).", "relaxations with a learned potential, and not DFT (83 atoms): 10 s on one shared H100.", "rev-vdW-DF2 relaxation of a slab, 5 runs (80 to 83 atoms): 45 to 292 s each on 16 vCPUs (AMD EPYC, Intel Xeon).", "rev-vdW-DF2 single point on a slab, with a search for lower electronic states, 3 runs (80 to 83 atoms): 29 to 736 s each on 16 vCPUs (AMD EPYC).", "r²SCAN+rVV10 single point on a slab, with a search for lower electronic states, 2 runs (80 to 83 atoms): 156 to 276 s each on 16 vCPUs (AMD EPYC, Intel Xeon).", "optB88-vdW single point on a slab, with a search for lower electronic states, 2 runs (80 to 83 atoms): 54 to 68 s each on 16 vCPUs (AMD EPYC).", "RPBE single point on a slab, with a search for lower electronic states, 2 runs (80 to 83 atoms): 37 to 173 s each on 16 vCPUs (AMD EPYC, Intel Xeon).", "rev-vdW-DF2 force constants of an adsorbate by finite differences in the DFT code (83 atoms): 1,299 s on 16 vCPUs (Intel Xeon)."]}